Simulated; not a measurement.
{"formula": "NaV2O5", "space_group": "Pmmn", "property": "relaxed structure and ground state", "method": {"name": "HSEsol", "program": "dft", "in_general": "The crystal is relaxed with density functional theory in a plane-wave PAW code, using HSEsol, a hybrid of PBEsol with a quarter of exact exchange at short range, with spin. DFT starts from a learned potential's guess (PET-MAD or PET-OMat) where that lies near the starting structure, and from the starting structure too where the guess goes far. A few collinear magnetic orders are tried wherever a moment survives, and the relaxation keeps the starting symmetry unless such an order lowers it. All this is at 0 K, for perfectly ordered crystals, without zero-point energy, spin–orbit coupling, a Hubbard U or long-range dispersion forces. Here r²SCAN relaxes each crystal first and searches its magnetic orders. HSEsol then relaxes it again on a coarser k-mesh, and its energy is corrected to the usual mesh by the change that r²SCAN shows between the two. In HSE06, where we tested it, that leaves an error of about 2 meV per atom in an insulator, and up to 20 in a metal. Where both functionals give a crystal no moments and a gap of over 0.15 eV, and r²SCAN shows that the coarser mesh displaces its structure, that is corrected in the same way.", "caveats": ["HSEsol keeps HSE06's screening length, which HSE06's authors chose partly by its agreement with 13 solids' measured band gaps, and this crystal may have been among them."]}, "values": {"volume_Å3_per_atom": 11.97, "density_g_per_cm3": 3.55, "formation_energy_eV_per_atom": -2.493, "band_gap_eV": 1.58, "least_direct_gap_eV": 1.58, "magnetic_order": "antiferromagnetic", "net_spin_moment_μB_per_formula_unit": 0.0, "largest_atomic_spin_moment_μB": 0.38}, "structure": {"origin_choice": 2, "cell": {"a": 3.561, "b": 11.136, "c": 4.829}, "sites": [["Na", "2a", 0.25, 0.25, 0.134], ["V", "4e", 0.25, 0.5992, 0.395], ["O", "2b", 0.25, 0.75, 0.5215], ["O", "4e", 0.25, 0.072, 0.486], ["O", "4e", 0.25, 0.6169, 0.069]], "relaxed_in": "HSEsol", "starting_structure": "a measured one from the Crystallography Open Database", "before_relaxation": {"space_group": "Pmmn", "origin_choice": 2, "cell": {"a": 3.61, "b": 11.311, "c": 4.8}, "sites": [["Na", "2a", 0.25, 0.25, 0.1408], ["V", "4e", 0.25, 0.5979, 0.3922], ["O", "2b", 0.25, 0.75, 0.5195], ["O", "4e", 0.25, 0.073, 0.4877], ["O", "4e", 0.25, 0.6145, 0.058]]}}, "measured": ["Measured at 295 K: a = 3.610 Å, b = 11.311 Å and c = 4.800 Å (Meetsma et al., Acta Crystallographica C, 1998; COD 2007864). The relaxed volume is 2.3% smaller. In the measured cell, the relaxed fractional coordinates put every atom within 0.06 Å of its measured place."], "notes_on_the_results": {"notes": ["Relaxed NaV₂O₅: space group Pmmn, 16 atoms in the primitive cell, 11.97 Å³ per atom, 3.55 g/cm³", "Neighbours: Na has 8 O (2 at 2.44, 4 at 2.52 and 2 at 2.61 Å). V has 5 O (1 at 1.59 and 4 at 1.79 to 1.96 Å) [VO₅ square pyramid]. O1 has 2 V at 1.79 Å (140° apart) and 2 Na at 2.44 Å. O2 has 3 V (2 at 1.90 and 1 at 1.96 Å) and 1 Na at 2.61 Å. O3 has 1 V at 1.59 Å and 2 Na at 2.52 Å. The shortest V–V distance is 3.01 Å, Na–V 3.34 Å and Na–Na 3.56 Å.", "Formation energy: −2.493 eV per atom, from bcc Na (space group Im-3m), bcc V (space group Im-3m, ferromagnetic in the lowest state that our search found in HSEsol, unlike the real metal) and O₂ molecules.", "Magnetism: antiferromagnetic, with no net moment. Spins are opposed in half of the V–V pairs at 3.01 Å and in none at 3.36 Å. The pairs that O bridges at over 140° are V–O–V at 3.36 Å (140°), all parallel. The moments within atomic spheres, whose radii are about 0.4 of each atom's shortest bond and so grow with it, are V ±0.38, O1 ±0.13, O3 ±0.05 μB. r²SCAN searched the magnetic orders from 14 collinear starts, and its best with opposed spins was then relaxed in HSEsol, as were parallel spins. In HSEsol it lies 10.7 meV per V below them. In r²SCAN itself, the best order with opposed spins lies 12.4 meV per V below parallel spins.", "r²SCAN had relaxed the crystal to 12.13 Å³ per atom.", "Band gap (HSEsol): 1.58 eV, direct. That is in the zone of the magnetic cell, which is twice as large as the crystal's primitive cell and folds its bands. On this structure r²SCAN's gap is 0.91 eV, and its least direct gap is 0.93 eV."]}, "run_times": {"this_calculation": ["r²SCAN single point, 13 runs: from 5 s (16 atoms, 64 k-points, light settings) to 39 s (16 atoms, 64 k-points, spin-polarised, light settings) on 4 vCPUs (AMD EPYC), summing to 5.2 min.", "r²SCAN single point, 10 runs (spin-polarised): from 9 s (32 atoms, 32 k-points, light settings) to 58 s (32 atoms, 96 k-points) on 16 vCPUs, summing to 3.6 min.", "r²SCAN relaxation, 2 runs (spin-polarised): 63 s (32 atoms, 48 k-points, 5 steps) and 89 s (16 atoms, 100 k-points, 10 steps) on 16 vCPUs (AMD EPYC).", "HSEsol single point, 4 runs (spin-polarised): from 63 s (16 atoms, 36 k-points) to 7.7 min (32 atoms, 18 k-points) on 16 vCPUs, summing to 17 min.", "PBEsol+U single point, 2 runs (spin-polarised): 6 s (16 atoms, 18 k-points) and 18 s (32 atoms, 8 k-points) on 4 vCPUs (AMD EPYC).", "HSEsol relaxation, 2 runs (spin-polarised, 5 steps): 6.6 min (16 atoms, 36 k-points) and 21 min (32 atoms, 18 k-points) on 16 vCPUs (Intel Xeon).", "r²SCAN single point with band energies, 2 runs (32 atoms, 96 k-points, spin-polarised): 47 s (bands at 43 k-points) and 1.8 min (bands at 125 k-points) on 16 vCPUs.", "HSEsol single point with band energies (32 atoms, 18 k-points, bands at 5 k-points, spin-polarised): 6.3 min on 16 vCPUs (AMD EPYC).", "Together these used 16 vCPU-hours."]}}